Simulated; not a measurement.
{"formula": "SrCuH3", "space_group": "Cmc2_1", "property": "effective masses", "method": {"name": "r²SCAN without spin–orbit coupling or phonons, as the bare bands' conductivity masses, averaged over each edge's carriers at 300 K", "program": "The DFT code and BoltzTraP2 26.3.1", "known_error": "In our tests against HSE06 with spin–orbit coupling, r²SCAN's mean masses were 8% off for the electrons of 12 semiconductors and 13% off for the holes of nine, which were mostly too light."}, "notes": ["A carrier's mass is the harmonic mean over directions.", "The distance to the next band is the least at one k-point, among the states within 0.1 eV of the edge.", "Coordinates of k are in the reciprocal axes of the conventional cell.", "The remaining notes are on the crystal's structure and ground state.", "The gap in r²SCAN is typically 20 to 30% too narrow, by our tests."], "structure": {"cell": {"a": 4.941, "b": 11.01, "c": 4.537}, "sites": [["Sr", "4a", 0, 0.1446, 0], ["Cu", "4a", 0, 0.4318, 0.0426], ["H", "4a", 0, 0.4315, 0.4093], ["H", "8b", 0.2415, 0.1548, 0.4892]], "relaxed_in": "r²SCAN", "starting_structure": "a calculated one from the Alexandria database"}, "values": {"electron_mass_mₑ": 0.62, "electron_masses_by_direction_mₑ": {"along a": 0.31, "along b": 1.2, "along c": 1.3}, "electron_density_of_states_mass_mₑ": 0.76, "effective_density_of_conduction_states_at_300_K_per_cm3": 1.7e+19, "conduction_bottom_at": "zone-boundary point k = (0, 1, 0)", "distance_to_the_next_conduction_band_eV": 0.84, "hole_mass_mₑ": 0.55, "hole_masses_by_direction_mₑ": {"along a": 0.46, "along b": 0.57, "along c": 0.67}, "hole_density_of_states_mass_mₑ": 0.54, "effective_density_of_valence_states_at_300_K_per_cm3": 9.9e+18, "valence_top_at": "zone-boundary point k = (0, 1, 0)", "distance_to_the_next_valence_band_eV": 0.3}, "ground_state": {"method": "r²SCAN", "program": "dft", "energy_above_hull_meV_per_atom": 10, "magnetic_order": "none"}, "run_times": {"this_property": ["r²SCAN single point with band energies, 2 runs (10 atoms, 80 k-points): 17 s (bands at 157 k-points) and 20 s (bands at 80 k-points) on 4 vCPUs (Intel Xeon).", "r²SCAN single point with band energies, 4 runs (10 atoms, 80 k-points): from 6 s (bands at 277 k-points) to 9 s (bands at 320 k-points) on 16 vCPUs (AMD EPYC), summing to 29 s.", "BoltzTraP2, band interpolation and Boltzmann transport (10 atoms, 4 bands, 738 irreducible k-points): 43 s on 4 vCPUs (AMD EPYC).", "Together these used 13 vCPU-minutes."]}}